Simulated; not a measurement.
{"formula": "Li3N", "space_group": "P6/mmm", "property": "an insulator's band gap by Slater's half-occupation idea, a semilocal stand-in for GW", "method": {"name": "the DFT-1/2 method, starting from the crystal as relaxed in r²SCAN", "program": "VASP 6.6.1; Quantum ESPRESSO 7.5 for the free atoms' tabulated potentials", "run_in": "PBEsol-1/2", "in_general": "Ferreira, Marques and Teles's method (2008) adds to PBEsol the change in an atom's potential on losing half an electron, cut off to give the widest gap. It is self-consistent, without spin–orbit coupling. Against Tran and Blaha's measured gaps (2017), ours average 0.3 eV too wide for 32 semiconductors (at worst 1.0), and too narrow for five wide-gap oxides (0.5), seven wide-gap halides (1.0), and copper(I) oxide and halides (0.9). Quantum ESPRESSO's atomic code gives that change in the potential, and VASP the levels. Our own scripts trim the change, add it to the PAW data, choose the shells and radii, and find the band edges.", "caveats": ["Its base functional and its rule for d shells were kept here partly because the alternatives overshot measured gaps further, and this crystal may have been among those compared."]}, "structure": {"cell": {"a": 3.61, "c": 3.856}, "sites": [["Li", "1a", 0, 0, 0], ["Li", "2d", "1/3", "2/3", 0.5], ["N", "1b", 0, 0, 0.5]], "relaxed_in": "r²SCAN", "starting_structure": "a measured one from the Crystallography Open Database"}, "values": {"band_gap_in_PBEsol-1/2_in_eV": 3.36, "excess_of_the_least_direct_gap_over_the_band_gap_in_PBEsol-1/2_in_eV": 0.16}, "notes_on_the_results": {"notes": ["Band gap in PBEsol-1/2, by VASP, on the structure that r²SCAN gave: 3.36 eV, indirect, from A to Γ. The least direct gap is 3.52 eV, at Γ.", "In plain PBEsol, the valence top's projection on the atoms' orbitals is 96% N p. Half an electron was taken from N 2p.", "The radius was scanned on a coarser k-mesh, where plain PBEsol gives a gap of 1.05 eV. With N 2p's potential cut off at 1.82, 2.13 and 2.49 Å, the gap is 3.23, 3.34 and 2.88 eV, so 2.02 Å was taken, at the peak of a curve through those.", "With the correction, the projection is 96% N p at the valence top, and 60% N s and 40% Li s at the conduction bottom. Only 17% of the bottom projects on the atoms' orbitals, so much of it lies outside their spheres, which those shares don't show.", "Band gap in r²SCAN itself, by our DFT code in the ground state: 1.48 eV, indirect, from A to Γ."]}, "run_times": {"this_calculation": ["VASP, PBEsol-1/2 ground state and band-edge search, with the coarser runs that choose the correction (4 atoms, 294 k-points): 23 s on 16 vCPUs (AMD EPYC)."]}}